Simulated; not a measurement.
{"material": "Er₅Ga₃ on c-BN(110)", "family": "contacts to nitride semiconductors", "design": {"semiconductor": "c-BN", "face": "(110)", "contact": "Er5Ga3"}, "name": "Er₅Ga₃ on c-BN(110)", "semiconductor": "c-BN", "semiconductor_face": "(110)", "contact": "Er5Ga3", "contact_structure": "relaxed from COD 1525047", "contact_space_group": "P6_3/mcm", "spin": "none, so any magnetic order is left out", "terminating_element": null, "segregated_element": null, "method": "Periodic cells of alternating semiconductor and contact, each with two interfaces and its own orientation of the contact, which takes the strain. The learned potential PET-MAD chose each cell's endings and arrangement. Our DFT code then relaxed all but the semiconductor's middle in r²SCAN (PAW, 480 eV). A barrier joins r²SCAN's Fermi level to the bulk's HSE06 band edges through the electrostatic potential in that middle, with spin–orbit coupling in the valence edge. It and the interface energy are means of the cell's two interfaces. The interface energy is against the bulk semiconductor and the strained contact, whose strain energy is the learned potential's, at the chemical potentials given, which are in the middle of any range that is left free, and against the pure element for any added atoms. That with no reservoir has each cell at the potentials that favour it least, of those that the two crystals allow. A relaxation has settled once its forces are under 0.12 eV/Å and the next step promises under 0.03 eV, or once they are under 0.35 eV/Å and two steps have gained under 0.03 eV.", "check_against_measurements": {"summary": "This method failed its comparison with measurements on such contacts. Against published electron barriers of 13 contacts on GaN and AlN, it was 1.16 eV off (root mean square), though studies of n-type and p-type layers differ by more than that among themselves. Within one study, the difference between two contacts was 1.00 eV off, which is worse than the 0.42 eV of predicting none. AlGaN₂, BN, most compounds and interface energies are unchecked. That comparison came before the search was made to favour stoichiometric faces, and a rerun of most of its cases was still worse than predicting none. The calculated gaps of GaN and AlN are 3.15 and 5.61 eV, against a measured 3.43 (Liu et al., MRS Proceedings) and 6.02 (Physical Review B 82, 075208, 2010). So these values are this method's, and aren't known to be a real contact's.", "properties": {}}, "known_limit": "Where our DFT code holds a lanthanide's 4f shell in the core, it uses pslibrary's PAW files with an added f projector. That projector was set by agreement with VASP, so a repeat in VASP isn't wholly independent.", "notes": ["with one cell, the barrier is that of the arrangement found, and another search could give a different one", "the 4f electrons of Er are held in the core, as for a trivalent atom", "every interface is clean and at 0 K; the search lets the outer 3 to 4 Å of each crystal mix, which for a reactive metal can take up most or all of the contact, as that may be only 11 Å thick", "the search is short and can miss the lowest arrangement, and the barriers have no image lowering or band bending", "the k-mesh is shifted to leave out the zone's centre, so states at a band's very edge aren't sampled; a negative barrier means that the Fermi level lies in the band, and its size is rough", "VASP supplied the band edges' small steps from the k-mesh to the true extrema, and the spin–orbit shift", "the learned potential was given Y in place of Er", "in choosing the cells, any more or less N than a stoichiometric face has was priced at whichever end of the semiconductor's range of chemical potentials favours it least"], "caution": "Some of these results are doubtful; see the notes after them.", "electron_barrier_eV": 2.42, "hole_barrier_eV": 3.36, "hse06_band_gap_eV": 5.78, "interface_energy_J_per_m2": 2.49, "interface_energy_with_no_reservoir_J_per_m2": 2.77, "values_are": "means over the cells", "cells_without_a_result": 0, "barrier_standard_error_eV": 0.27, "barrier_standard_error_is": "from the 0.27 eV by which such a contact's cells usually scatter", "chemical_potentials_against_the_elements_eV": {"B": -1.32, "N": -1.32, "Er": -0.46, "Ga": -0.77}, "cells": [{"contact_face": "(10-10)", "contact_strains_percent": [4.3, -2.6], "area_angstrom2": 55.4, "formula": "B95Er18Ga10N96", "electron_barrier_eV": 2.42, "hole_barrier_eV": 3.36, "interface_energy_J_per_m2": 2.49, "rough_electron_barriers_at_the_semiconductors_upper_and_lower_faces_from_the_field_in_its_middle_eV": [2.56, 2.28], "k_mesh": [4, 4, 1], "largest_force_eV_per_angstrom": 0.167, "relaxation_settled": true, "thickest_mixed_layer_angstrom": 0.1, "contact_atoms": 28, "contact_atoms_over_3.6_angstrom_from_the_semiconductors": 16, "structure_from_the_learned_potential": {"lattice_angstrom": [[5.11, 3.613, 0.0], [-5.11, 7.227, 0.0], [-2.461, -1.67, 34.29]], "species": ["Er", "Er", "Ga", "Ga", "Ga", "Ga", "Er", "Er", "Er", "N", "Er", "N", "B", "N", "N", "N", "N", "B", "B", "B", "B", "N", "B", "N", "N", "N", "N", "N", "B", "B", "B", "B", "B", "B", "N", "N", "N", "B", "N", "N", "N", "B", "B", "B", "B", "B", "N", "N", "N", "N", "N", "N", "B", "B", "B", "B", "B", "B", "N", "N", "N", "N", "N", "N", "B", "B", "B", "B", "B", "N", "N", "N", "N", "N", "N", "B", "B", "B", "B", "B", "B", "N", "N", "N", "N", "N", "N", "B", "B", "B", "B", "B", "B", "N", "N", "N", "N", "N", "N", "B", "B", "B", "B", "B", "B", "N", "N", "N", "N", "N", "N", "B", "B", "B", "B", "B", "B", "N", "N", "N", "N", "N", "N", "B", "B", "B", "B", "B", "B", "N", "N", "N", "N", "N", "N", "B", "B", "B", "B", "B", "B", "B", "B", "B", "B", "N", "B", "N", "B", "N", "N", "N", "N", "B", "B", "N", "N", "N", "N", "B", "B", "N", "B", "B", "N", "B", "B", "B", "B", "B", "N", "N", "N", "B", "N", "N", "N", "B", "B", "B", "N", "N", "B", "B", "N", "B", "N", "N", "N", "B", "B", "B", "B", "B", "N", "N", "B", "N", "N", "N", "N", "Er", "Er", "Er", "Er", "Ga", "Ga", "Ga", "Ga", "Er", "Er", "Er", "Er", "Ga", "Er", "Ga", "Er", "Er", "Er"], "cartesian_positions_angstrom": [[-0.718, 8.746, -15.043], [-3.136, 6.596, -14.626], [-0.655, 1.01, -14.448], [-0.079, 5.748, -14.017], [1.098, 7.908, -12.82], [1.506, 1.585, -12.648], [-1.273, 3.075, -12.411], [4.293, 3.174, -11.811], [-1.574, 6.788, -11.632], [3.382, 5.125, -10.855], [1.203, 4.7, -10.677], [-0.178, 6.302, -9.7], [-1.058, 1.722, -9.662], [2.582, 2.606, -9.597], [0.077, 2.683, -9.573], [-0.026, 9.815, -9.586], [-2.621, 6.218, -9.572], [-1.329, 5.526, -9.371], [-3.865, 5.521, -9.371], [1.317, 1.95, -9.347], [-1.287, 9.118, -9.332], [1.276, 7.996, -8.42], [-0.024, 7.117, -8.39], [-1.298, 4.431, -8.341], [3.844, 4.504, -8.351], [-3.837, 8.072, -8.335], [1.295, 4.443, -8.286], [-1.29, 8.055, -8.303], [-0.01, -0.024, -8.291], [-2.573, 7.196, -8.287], [0.043, 3.58, -8.267], [2.552, 3.628, -8.271], [-2.563, 3.731, -8.075], [1.267, 5.371, -7.059], [-0.012, 6.278, -7.06], [2.555, 6.291, -7.06], [-0.009, 9.905, -7.026], [-1.26, 1.791, -7.027], [-2.566, 6.296, -7.02], [2.564, 2.69, -7.019], [0.003, 2.678, -7.006], [-1.294, 9.01, -6.986], [1.285, 1.797, -6.98], [-1.277, 5.423, -6.952], [-3.846, 5.434, -6.954], [-0.005, 7.202, -5.752], [3.83, 4.506, -5.762], [1.28, 4.503, -5.751], [1.27, 8.111, -5.754], [-1.281, 4.497, -5.74], [-1.28, 8.104, -5.749], [1.272, 0.884, -5.746], [-0.008, -0.006, -5.727], [0.009, 3.597, -5.726], [2.556, 3.602, -5.729], [-2.564, 7.219, -5.721], [-2.558, 3.608, -5.711], [1.276, 5.405, -4.467], [-0.001, 6.309, -4.484], [2.552, 6.312, -4.479], [-0.003, 9.926, -4.474], [2.557, 2.699, -4.467], [-0.004, 2.696, -4.468], [-2.558, 6.312, -4.47], [-1.279, 1.796, -4.465], [-1.278, 5.414, -4.449], [1.278, 1.803, -4.458], [-3.837, 5.418, -4.448], [-1.278, 9.024, -4.457], [1.278, 8.13, -3.194], [1.278, 0.903, -3.194], [3.832, 4.517, -3.194], [-1.278, 4.517, -3.194], [-1.278, 8.13, -3.194], [1.278, 4.517, -3.194], [-2.555, 7.227, -3.194], [2.555, 3.613, -3.194], [0.0, 3.613, -3.194], [0.0, 7.227, -3.194], [-5.11, 7.227, -3.194], [-2.555, 3.613, -3.194], [-2.555, 6.323, -1.916], [2.555, 2.71, -1.916], [0.0, 2.71, -1.916], [0.0, 6.323, -1.916], [0.0, 9.936, -1.916], [2.555, 6.323, -1.916], [-1.278, 9.033, -1.916], [-1.278, 1.807, -1.916], [1.278, 5.42, -1.916], [-3.832, 5.42, -1.916], [1.278, 1.807, -1.916], [-1.278, 5.42, -1.916], [-1.278, 8.13, -0.639], [3.832, 4.517, -0.639], [1.278, 4.517, -0.639], [1.278, 8.13, -0.639], [1.278, 0.903, -0.639], [-1.278, 4.517, -0.639], [-5.11, 7.227, -0.639], [0.0, 3.613, -0.639], [-2.555, 3.613, -0.639], [-2.555, 7.227, -0.639], [2.555, 3.613, -0.639], [0.0, 7.227, -0.639], [0.0, 9.936, 0.639], [0.0, 2.71, 0.639], [2.555, 6.323, 0.639], [-2.555, 6.323, 0.639], [2.555, 2.71, 0.639], [0.0, 6.323, 0.639], [1.278, 1.807, 0.639], [1.278, 5.42, 0.639], [-1.278, 5.42, 0.639], [-1.278, 9.033, 0.639], [-1.278, 1.807, 0.639], [-3.832, 5.42, 0.639], [1.278, 0.903, 1.916], [1.278, 4.517, 1.916], [-1.278, 4.517, 1.916], [-1.278, 8.13, 1.916], [3.832, 4.517, 1.916], [1.278, 8.13, 1.916], [2.555, 3.613, 1.916], [-2.555, 3.613, 1.916], [0.0, 7.227, 1.916], [-5.11, 7.227, 1.916], [0.0, 3.613, 1.916], [-2.555, 7.227, 1.916], [2.555, 2.71, 3.194], [2.555, 6.323, 3.194], [0.0, 6.323, 3.194], [0.0, 9.936, 3.194], [0.0, 2.71, 3.194], [-2.555, 6.323, 3.194], [-1.278, 1.807, 3.194], [-1.278, 5.42, 3.194], [-3.832, 5.42, 3.194], [1.278, 1.807, 3.194], [1.278, 5.42, 3.194], [-1.278, 9.033, 3.194], [-2.556, 7.224, 4.456], [2.553, 3.616, 4.458], [0.003, 7.227, 4.458], [0.003, 3.616, 4.456], [1.277, 0.9, 4.472], [-0.002, 0.003, 4.457], [-1.28, 8.124, 4.47], [-2.551, 3.611, 4.466], [-1.276, 4.512, 4.473], [1.281, 8.126, 4.474], [1.278, 4.517, 4.477], [3.828, 4.515, 4.476], [-1.28, 9.033, 5.725], [1.28, 1.806, 5.729], [0.002, 2.706, 5.745], [-2.556, 6.31, 5.739], [-0.002, 9.933, 5.748], [2.553, 2.708, 5.742], [-1.278, 5.409, 5.736], [-3.834, 5.413, 5.731], [0.001, 6.308, 5.746], [1.285, 5.415, 5.744], [-1.276, 1.801, 5.743], [2.559, 6.314, 5.758], [-2.55, 7.222, 6.971], [0.002, 3.618, 6.983], [0.005, 7.22, 6.982], [-0.007, 0.007, 6.992], [2.551, 3.611, 7.001], [-1.269, 8.12, 7.008], [1.277, 0.891, 7.019], [1.274, 8.116, 7.016], [-2.552, 3.601, 7.021], [3.825, 4.508, 7.034], [1.278, 4.509, 7.039], [-1.275, 4.503, 7.035], [-1.29, 9.035, 8.264], [1.281, 1.804, 8.276], [1.279, 9.017, 8.268], [-2.55, 6.267, 8.3], [2.548, 2.668, 8.307], [1.289, 5.416, 8.321], [-1.271, 5.404, 8.314], [-0.0, 2.669, 8.318], [3.815, 5.403, 8.318], [-0.005, 9.914, 8.33], [0.002, 6.294, 8.346], [2.554, 6.28, 8.347], [0.005, 3.774, 9.322], [-2.558, 7.326, 9.327], [-0.004, 7.386, 9.366], [-0.008, 0.175, 9.378], [2.555, 3.642, 9.503], [-1.293, 8.068, 9.538], [1.262, 8.103, 9.538], [-2.545, 3.654, 9.56], [-1.262, 4.463, 9.588], [-3.81, 8.048, 9.593], [3.828, 4.459, 9.6], [1.27, 4.448, 9.614], [-2.353, 8.741, 11.555], [-3.507, 5.272, 11.639], [2.517, 5.025, 11.749], [-0.507, 3.817, 11.945], [-0.274, 6.736, 12.65], [0.183, 0.602, 12.862], [1.582, 2.738, 14.01], [2.202, 7.346, 14.08], [-2.79, 6.775, 14.739], [-0.578, 9.082, 14.551], [-1.086, 1.698, 15.339], [0.272, 5.192, 15.172], [-1.062, 7.169, 17.062], [-3.052, 4.154, 17.144], [-5.02, 6.821, 17.076], [2.107, 2.536, 16.99], [-1.062, 1.626, 19.218], [0.053, 5.073, 18.772]]}, "structure_relaxed_in_r2scan": {"lattice_angstrom": [[5.11, 3.613, 0.0], [-5.11, 7.227, 0.0], [-2.461, -1.54, 33.668]], "species": ["Er", "Er", "Ga", "Ga", "Ga", "Ga", "Er", "Er", "Er", "N", "Er", "N", "B", "N", "N", "N", "N", "B", "B", "B", "B", "N", "B", "N", "N", "N", "N", "N", "B", "B", "B", "B", "B", "B", "N", "N", "N", "B", "N", "N", "N", "B", "B", "B", "B", "B", "N", "N", "N", "N", "N", "N", "B", "B", "B", "B", "B", "B", "N", "N", "N", "N", "N", "N", "B", "B", "B", "B", "B", "N", "N", "N", "N", "N", "N", "B", "B", "B", "B", "B", "B", "N", "N", "N", "N", "N", "N", "B", "B", "B", "B", "B", "B", "N", "N", "N", "N", "N", "N", "B", "B", "B", "B", "B", "B", "N", "N", "N", "N", "N", "N", "B", "B", "B", "B", "B", "B", "N", "N", "N", "N", "N", "N", "B", "B", "B", "B", "B", "B", "N", "N", "N", "N", "N", "N", "B", "B", "B", "B", "B", "B", "B", "B", "B", "B", "N", "B", "N", "B", "N", "N", "N", "N", "B", "B", "N", "N", "N", "N", "B", "B", "N", "B", "B", "N", "B", "B", "B", "B", "B", "N", "N", "N", "B", "N", "N", "N", "B", "B", "B", "N", "N", "B", "B", "N", "B", "N", "N", "N", "B", "B", "B", "B", "B", "N", "N", "B", "N", "N", "N", "N", "Er", "Er", "Er", "Er", "Ga", "Ga", "Ga", "Ga", "Er", "Er", "Er", "Er", "Ga", "Er", "Ga", "Er", "Er", "Er"], "cartesian_positions_angstrom": [[-0.818, 8.828, -14.74], [-3.24, 6.712, -14.381], [-0.691, 1.118, -14.17], [-0.169, 5.835, -13.786], [1.127, 7.964, -12.706], [1.374, 1.702, -12.429], [-1.295, 3.215, -12.167], [4.127, 3.198, -11.586], [-1.537, 7.053, -11.425], [3.267, 5.235, -10.76], [1.149, 4.735, -10.611], [-0.17, 6.318, -9.653], [-1.093, 1.78, -9.608], [2.566, 2.723, -9.567], [0.046, 2.742, -9.562], [-0.003, 9.905, -9.536], [-2.609, 6.255, -9.538], [-1.331, 5.51, -9.408], [-3.869, 5.57, -9.402], [1.319, 1.963, -9.48], [-1.288, 9.046, -9.578], [1.274, 8.04, -8.395], [-0.044, 7.16, -8.402], [-1.304, 4.454, -8.309], [3.852, 4.537, -8.321], [-3.824, 8.133, -8.336], [1.288, 4.47, -8.267], [-1.289, 8.108, -8.308], [0.012, 0.006, -8.334], [-2.557, 7.245, -8.325], [0.044, 3.599, -8.28], [2.553, 3.631, -8.32], [-2.571, 3.758, -8.069], [1.26, 5.386, -7.076], [-0.012, 6.298, -7.045], [2.55, 6.313, -7.046], [0.005, 9.93, -7.024], [-1.252, 1.8, -7.035], [-2.566, 6.319, -7.012], [2.574, 2.701, -7.007], [0.005, 2.696, -7.001], [-1.281, 9.018, -7.038], [1.295, 1.812, -7.02], [-1.281, 5.435, -6.984], [-3.844, 5.449, -6.978], [-0.008, 7.21, -5.764], [3.835, 4.511, -5.752], [1.279, 4.514, -5.744], [1.273, 8.12, -5.753], [-1.282, 4.51, -5.738], [-1.272, 8.119, -5.748], [1.281, 0.895, -5.747], [0.001, -0.005, -5.749], [0.011, 3.606, -5.742], [2.557, 3.606, -5.749], [-2.553, 7.229, -5.738], [-2.557, 3.613, -5.722], [1.273, 5.41, -4.478], [-0.0, 6.321, -4.473], [2.552, 6.318, -4.471], [0.001, 9.934, -4.467], [2.559, 2.704, -4.464], [0.002, 2.708, -4.465], [-2.556, 6.319, -4.464], [-1.273, 1.803, -4.475], [-1.276, 5.42, -4.463], [1.28, 1.805, -4.471], [-3.836, 5.421, -4.464], [-1.276, 9.028, -4.473], [1.278, 8.13, -3.194], [1.278, 0.903, -3.194], [3.832, 4.517, -3.194], [-1.278, 4.517, -3.194], [-1.278, 8.13, -3.194], [1.278, 4.517, -3.194], [-2.555, 7.227, -3.194], [2.555, 3.613, -3.194], [0.0, 3.613, -3.194], [0.0, 7.227, -3.194], [-5.11, 7.227, -3.194], [-2.555, 3.613, -3.194], [-2.555, 6.323, -1.916], [2.555, 2.71, -1.916], [0.0, 2.71, -1.916], [0.0, 6.323, -1.916], [0.0, 9.936, -1.916], [2.555, 6.323, -1.916], [-1.278, 9.033, -1.916], [-1.278, 1.807, -1.916], [1.278, 5.42, -1.916], [-3.832, 5.42, -1.916], [1.278, 1.807, -1.916], [-1.278, 5.42, -1.916], [-1.278, 8.13, -0.639], [3.832, 4.517, -0.639], [1.278, 4.517, -0.639], [1.278, 8.13, -0.639], [1.278, 0.903, -0.639], [-1.278, 4.517, -0.639], [-5.11, 7.227, -0.639], [0.0, 3.613, -0.639], [-2.555, 3.613, -0.639], [-2.555, 7.227, -0.639], [2.555, 3.613, -0.639], [0.0, 7.227, -0.639], [0.0, 9.936, 0.639], [0.0, 2.71, 0.639], [2.555, 6.323, 0.639], [-2.555, 6.323, 0.639], [2.555, 2.71, 0.639], [0.0, 6.323, 0.639], [1.278, 1.807, 0.639], [1.278, 5.42, 0.639], [-1.278, 5.42, 0.639], [-1.278, 9.033, 0.639], [-1.278, 1.807, 0.639], [-3.832, 5.42, 0.639], [1.278, 0.903, 1.916], [1.278, 4.517, 1.916], [-1.278, 4.517, 1.916], [-1.278, 8.13, 1.916], [3.832, 4.517, 1.916], [1.278, 8.13, 1.916], [2.555, 3.613, 1.916], [-2.555, 3.613, 1.916], [0.0, 7.227, 1.916], [-5.11, 7.227, 1.916], [0.0, 3.613, 1.916], [-2.555, 7.227, 1.916], [2.555, 2.71, 3.194], [2.555, 6.323, 3.194], [0.0, 6.323, 3.194], [0.0, 9.936, 3.194], [0.0, 2.71, 3.194], [-2.555, 6.323, 3.194], [-1.278, 1.807, 3.194], [-1.278, 5.42, 3.194], [-3.832, 5.42, 3.194], [1.278, 1.807, 3.194], [1.278, 5.42, 3.194], [-1.278, 9.033, 3.194], [-2.552, 7.226, 4.466], [2.555, 3.615, 4.47], [0.001, 7.227, 4.471], [0.0, 3.617, 4.464], [1.28, 0.903, 4.468], [0.0, 0.002, 4.468], [-1.276, 8.132, 4.467], [-2.557, 3.612, 4.476], [-1.279, 4.516, 4.472], [1.277, 8.131, 4.47], [1.278, 4.519, 4.47], [3.833, 4.519, 4.47], [-1.276, 9.038, 5.741], [1.282, 1.812, 5.741], [0.002, 2.712, 5.74], [-2.554, 6.327, 5.744], [0.0, 9.943, 5.747], [2.556, 2.715, 5.747], [-1.279, 5.421, 5.748], [-3.833, 5.421, 5.746], [0.002, 6.321, 5.752], [1.281, 5.422, 5.754], [-1.281, 1.808, 5.75], [2.555, 6.325, 5.758], [-2.55, 7.233, 7.004], [0.004, 3.623, 6.992], [0.003, 7.235, 7.021], [-0.006, 0.017, 7.013], [2.554, 3.619, 7.03], [-1.273, 8.132, 7.004], [1.278, 0.909, 7.018], [1.276, 8.132, 7.013], [-2.558, 3.611, 7.05], [3.827, 4.524, 7.02], [1.276, 4.521, 7.028], [-1.273, 4.515, 7.023], [-1.283, 9.048, 8.298], [1.292, 1.817, 8.308], [1.277, 9.035, 8.304], [-2.546, 6.29, 8.29], [2.556, 2.69, 8.302], [1.28, 5.435, 8.343], [-1.267, 5.42, 8.328], [0.004, 2.697, 8.302], [3.808, 5.428, 8.337], [-0.004, 9.948, 8.317], [0.004, 6.319, 8.345], [2.545, 6.307, 8.345], [0.013, 3.804, 9.288], [-2.539, 7.309, 9.386], [-0.004, 7.377, 9.472], [-0.017, 0.194, 9.41], [2.567, 3.64, 9.561], [-1.29, 8.113, 9.519], [1.265, 8.137, 9.522], [-2.55, 3.659, 9.636], [-1.255, 4.474, 9.579], [-3.808, 8.062, 9.588], [3.821, 4.509, 9.572], [1.264, 4.455, 9.6], [-2.422, 8.87, 11.397], [-3.636, 5.456, 11.535], [2.387, 5.143, 11.629], [-0.714, 4.037, 11.838], [-0.335, 6.881, 12.46], [0.032, 0.775, 12.774], [1.445, 2.918, 13.724], [2.087, 7.548, 13.923], [-2.905, 7.002, 14.517], [-0.631, 9.219, 14.325], [-1.206, 1.935, 15.154], [0.148, 5.392, 14.97], [-1.194, 7.434, 16.773], [-3.165, 4.42, 16.892], [-5.109, 6.984, 16.795], [1.981, 2.712, 16.662], [-1.144, 1.878, 18.836], [-0.026, 5.282, 18.414]]}}], "notes_on_the_results": {"notes": ["in cell 1 one or more of the contact's atoms have at least four N neighbours, as in their nitride, which the mixed layer's thickness can miss; the barrier is that of this reacted interface", "the search could add or remove atoms at the chemical potentials given, as if from a reservoir, and the interface energy includes what that gained; had the two crystals been their only source, with pure elements left over, the same cells would give 2.77 J/m², or less if those elements reacted in turn", "the learned potential has this contact's own cell up to 4% from r²SCAN's, so its choice of cells, and the strain energy that the interface energy rests on, are less sure"]}, "run_times": ["structure search with the learned potential PET-MAD (219 atoms): 916 s on 16 vCPUs (Intel Xeon).", "r²SCAN relaxation in our DFT code (219 atoms): 537 s on 16 vCPUs (Intel Xeon).", "r²SCAN single point in our DFT code (219 atoms): 1,518 s on 16 vCPUs (AMD EPYC)."]}